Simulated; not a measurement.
{"formula": "Ba2FeRhO6", "space_group": "Fm-3m", "property": "optical response and colour of a metal", "method": {"name": "r²SCAN+U (U = 2.5 eV on Fe)", "program": "dft", "known_error": "In our tests on 21 metals, its reflectance near 633 nm missed the measured one by 4 percentage points in the median, but by 19 to 28 in copper, TiN and AuAl₂, and in an earlier test by 38 in VN."}, "notes": ["The spectrum is that of independent particles, without local fields or spin–orbit coupling. The free electrons' damping isn't calculated, but taken as 0.1 eV. The transitions between bands are smeared by 0.1 eV, and their lifetimes, which would smooth peaks and dips, are left out.", "A reflectance is a flat surface's at normal incidence, and the colour is that of its mirror reflection in daylight. They and ε are means over polarisations. The film is free-standing and has that mean ε, and the sunlight is AM1.5G. The sphere is far smaller than the wavelength, and a value for a range is a mean over photon energy. The dip is the lowest clear local minimum from 390 to 750 nm, and its place is only rough.", "These are the figures of the magnetic order that is given, and can change much with that order. The plasma energy and colour can be far off if the moments are false.", "The lowest plasmon is taken as the first energy at which ε₁ rises through zero with an ε₂ under 2, or under 5 if that zero is sharp. The strongest peak of energy loss can lie far higher.", "The remaining notes are on the crystal's structure and ground state.", "r²SCAN+U can choose the wrong magnetic order, or give one to a crystal that really has none."], "caution": "The crystal's structure or ground state is in some doubt; see the notes after the results.", "structure": {"cell": {"a": 8.019}, "sites": [["Ba", "8c", 0.25, 0.25, 0.25], ["Fe", "4a", 0, 0, 0], ["Rh", "4b", 0.5, 0.5, 0.5], ["O", "24e", 0.2531, 0, 0]], "relaxed_in": "r²SCAN+U (U = 2.5 eV on Fe)", "starting_structure": "a calculated one from the Alexandria database"}, "values": {"unscreened_plasma_energy_of_free_electrons_eV": 2.1, "lowest_plasmon_eV": 0.78, "interband_onset_eV": null, "width_of_clear_window_above_plasmon_eV": 0.19, "reflectance_percent": {"450 nm": 23, "550 nm": 16, "633 nm": 26, "650 nm": 27}, "permittivity_at_633_nm": {"ε1": 3.6, "ε2": 5.7}, "dip_in_reflectance": {"wavelength_nm": 530, "reflectance_percent": 15}, "interband_ε2": {"0.5 eV": 1.9, "0.75 eV": 0.42, "1 eV": 1.2, "1.25 eV": 4.4, "1.5 eV": 5.4, "2 eV": 5.5, "3 eV": 4.3, "5 eV": 2.9}, "colour_CIELAB": {"L*": 50, "a*": 17, "b*": -7, "C*": 18}, "sunlight_absorbed_by_an_opaque_piece_percent": 73, "daylight_through_a_10_nm_film_percent": 70, "absorption_of_a_small_sphere_in_water_um2_per_um3": {"400 to 700 nm": 10, "700 to 1350 nm": 5.5}, "mean_interband_ε2_from_800_to_2500_nm": 2.5}, "ground_state": {"method": "r²SCAN+U", "program": "dft", "energy_above_hull_meV_per_atom": 9, "magnetic_order": "ferromagnetic"}, "notes_on_the_results": {"notes": ["With the transitions between bands, the lowest plasmon lies at 0.78 eV, where the mean ε₁ rises through zero and ε₂, with the free electrons' part, is 1.3.", "Up to 8 eV, the mean ε₂ of the transitions between bands has local peaks of 7.0 at 1.7 eV, 11 at 3.4 eV and 5.5 at 5.5 eV. It is already over 1 at 0.3 eV, the lowest energy that is looked at, so no onset is given. But it falls under 1 higher up. Counting only energies below 5 eV, it stays there longest from 0.59 eV, and that stretch ends at 0.98 eV. It stays under 1 from the plasmon up to 0.98 eV, which is a clear window of 0.19 eV.", "Between 0.5 and 5 eV, a small sphere of it in water absorbs with its most prominent peak at 0.69 eV, where its cross-section for each volume is 39 μm² per μm³ and ε is −3.2 + 1.8i. The sphere's plasmon needs ε₁ near −3.5 and a small ε₂.", "The remaining notes are on the crystal's structure and ground state.", "The Rh ions lie on a symmetry axis and, by a rough count from the net moment, may have their d level partly filled. Uniform strains that split it led to no clearly lower state, but no run started from a Jahn–Teller distortion that alternates from ion to ion. So r²SCAN+U could have missed a gap that needs such a distortion, or an order of the orbitals or charges.", "The crystal comes out as a metal with its U, which suits insulators: a U favours moments, and an order of charges or orbitals that would open a gap can be missed.", "The ground state leaves out spin–orbit coupling, which is strong on Rh, and can change or remove the moments, and with them the order and any gap."]}, "run_times": {"this_property": ["r²SCAN+U single point with independent-particle optics (10 atoms, 864 k-points, 62 empty bands, k·p interpolation between the k-points, spin-polarised): 28 min on 4 vCPUs (AMD EPYC)."]}}